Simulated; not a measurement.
{"formula": "Mg3Ag5", "space_group": "Cmmm", "property": "orbital make-up of the electronic states", "method": {"name": "r²SCAN, with Löwdin's projections of the states", "program": "our DFT code", "known_error": "In our tests on 61 crystals, our DFT code and VASP agreed within 0.05 eV on a centre and 1 point on a share nine times in ten, but another choice of orbitals often changes a share by 10 to 60% of itself, and typically moves a centre by 0.1 eV, or by 0.3 for an early metal's d and 0.7 for a metal's p."}, "notes": ["Our DFT code projects the states on free atoms' orbitals, made orthogonal by Löwdin's method, and our own script averages over energy, so counts and shares are approximate.", "A shell's centre is the mean energy of the middle 80% of its filled states, over all its element's atoms, and its marks are the means around their 10% and 90% points. Its count includes its share of the bonds, so a formally empty shell has one too.", "Energies are from the Fermi level, and states are counted down to −12 eV. A shell may have gaps between its marks, so its centre is a mean and needn't be a level. Weight in a distant band can pull a mark far out, and the centre too.", "Densities of states are of both spins, and are converged to about 5%, except beside narrow peaks and in dips. Those at the Fermi level are averaged over about 0.1 eV, so beside a steep edge they take in its tail."], "caution": "Some of these results are doubtful; see the notes after them.", "values": {"filled_shells": {"Ag 4d": {"electrons_per_atom": 9.9, "centre_eV": -5.21, "lower_mark_eV": -6.1, "upper_mark_eV": -4.1}}, "states_at_the_fermi_level_per_eV_per_atom": 0.29, "mean_states_per_eV_per_atom_in_ranges_from_the_fermi_level": {"−1.5 to 0 eV": 0.29, "−0.3 to 0 eV": 0.29, "0 to 0.3 eV": 0.3, "0 to 1.5 eV": 0.25}, "shares_at_the_fermi_level_percent": {"Ag 4d": 7, "the rest": 93}, "states_at_the_fermi_level_per_eV_per_atom_of_its_element": {"Ag 4d": 0.031}}, "structure": {"cell": {"a": 7.235, "b": 8.831, "c": 4.444}, "sites": [["Mg", "2a", 0, 0, 0], ["Mg", "4j", 0, 0.2684, 0.5], ["Ag", "2b", 0.5, 0, 0], ["Ag", "4e", 0.25, 0.25, 0], ["Ag", "4h", 0.2302, 0, 0.5]], "relaxed_in": "r²SCAN", "starting_structure": "a calculated one, made by putting other elements into a structure from the Materials Project or the Crystallography Open Database and relaxing it with the learned potential PET-OMat"}, "ground_state": {"method": "r²SCAN", "program": "our DFT code", "energy_above_hull_meV_per_atom": 18, "magnetic_order": "none"}, "notes_on_the_results": {"notes": ["Within 1.5 eV of the Fermi level the density of states, per eV and atom and averaged over about 0.1 eV, is highest (0.33) at −0.85 eV. Within 1.5 eV of the Fermi level it is lowest (0.21) at +1.05 eV.", "The rest of the states lies in shells that aren't named, such as most elements' outer s, or in no orbital, as between the atoms. At the Fermi level it is so large that the named shells are a poor description. Most metals' empty p shells aren't projected on, so their neighbours' counts and shares take in part of that weight.", "The remaining notes are on the crystal's structure and ground state.", "Another structure of this formula, one from OQMD in space group P4/mmm, lies 5 meV per atom below the crystal."]}, "run_times": {"this_property": ["Our DFT code, r²SCAN single point with density of states (8 atoms, 392 k-points, 2,160-point k-mesh for the density of states): 20 s on 16 vCPUs (AMD EPYC)."]}}